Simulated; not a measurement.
{"formula": "LaY3O6", "space_group": "Ia-3", "property": "barrier to an ion's migration", "of": {"ion": "La", "charge": 3, "mechanism": "interstitial", "path": "the easiest"}, "method": {"name": "HSE06 in a supercell, on paths from nudged elastic bands in the learned potential PET-MAD", "program": "The DFT code, with UPET 0.3.1 and ASE 3.30 for the paths", "known_error": "In our tests on 21 barriers of charged defects in insulators, nearly all of them vacancies, HSE06 missed the measured one by 0.16 eV on average and was too low in 17, where r²SCAN missed by 0.13 eV; none of those had a charge of over 2, for which supercells err more."}, "notes": ["The barrier is the least energy, above the lowest form of one isolated interstitial, at which the hops that were found join into an endless path. The energy to make the interstitial, its binding to other defects, and zero-point motion are left out.", "The potential's own values and the hops' lengths come from structures that the learned potential PET-MAD relaxed and DFT didn't. The potential was trained on r²SCAN, and has no notion of charge.", "HSE06 samples the supercell's whole zone with one special k-point.", "Within one search, any second potential only recalculates the energies, with no atom moved, and its figures aren't given here.", "Fixed settings of the search for hops, unless a run says otherwise: BFGS relaxes the defect's forms to 0.015 eV/Å or for 150 steps, whichever comes first. A band starts with 5 to 9 images between its ends, and has springs of 1 eV/Å² and the improved tangent. FIRE moves it to 0.3 eV/Å or for 25 steps, and then, with its top image climbing and looser limits for the others, to 0.04 eV/Å or for 80 steps. A band that passes a resting place is split there. A top image that hasn't settled is then moved on its own, by BFGS. A hop is given up if its ends relax to other places, if over 0.12 eV/Å is left on its top image, or if an atom jumps over 2.2 Å between images. In a larger cell BFGS relaxes each form and saddle to 0.01 eV/Å or for 110 steps, with a saddle kept from moving along its band. Any band still running 120 minutes into the search is stopped, and so is any relaxation at 180 minutes.", "Fixed settings of DFT's correction of a hop: it takes up to 10 quasi-Newton steps, which start from the potential's force constants and move no atom over 0.2 Å. They end once the next is predicted to change the energy by under 0.02 eV, or 0.06 after the last that is allowed, and that change is added. A saddle whose first forces reach 0.15 eV/Å (rms) is also tested by a step off it, if any step is left. HSE06 takes its own such steps after the semilocal functional's, from that one's geometry and force constants wherever it has settled the cell.", "The remaining notes are on the crystal's structure and ground state.", "The gap in r²SCAN is typically 20 to 30% too narrow, by our tests."], "caution": "Some of these results are doubtful; see the notes after them.", "structure": {"cell": {"a": 10.801}, "sites": [["La", "8a", 0, 0, 0], ["Y", "24d", 0.2787, 0, 0.25], ["O", "48e", 0.1046, 0.1466, 0.6312]], "relaxed_in": "r²SCAN", "starting_structure": "an ordered model of a disordered alloy, made by putting other elements into a structure from the Materials Project or the Crystallography Open Database and relaxing it with the learned potential PET-OMat"}, "values": {"barrier_eV": 0.98, "path_crosses_the_crystal": "along ⟨111⟩, or along a like direction in a separate row", "hops_calculated_in_DFT": [{"between": "form A and form B", "atoms_move_by_Å": [3.08, 1.59], "saddle_above_the_lowest_form_eV": 0.98}], "neighbours_of_the_ion_that_moves_farthest": {"at_the_limiting_saddle": "3 O at 2.23 Å and 3 Y at 2.83 Å", "nearest_other_atom_there": "O at 2.85 Å", "nearest_O_there_had_they_not_moved": "2.15 Å"}, "by_the_learned_potential_alone": {"barrier_without_size_correction_eV": null, "energies_along_the_limiting_hop_without_size_correction_eV": [0.0, 0.15, 0.28, 0.67, 0.87, 0.61, 0.49], "limiting_hop_bows_by_Å": 0.0}}, "ground_state": {"method": "r²SCAN", "program": "dft", "energy_above_hull_meV_per_atom": 26, "magnetic_order": "none"}, "notes_on_the_results": {"notes": ["The supercell has 80 atoms and repeats every 10.8 Å, with the crystal's lattice held. The interstitial is made by adding La³⁺, against a uniform background charge, so no polaron goes with it. A real interstitial may take a lower charge than that. The lattice is r²SCAN's, and HSE06's own could give another barrier. The potential has no notion of charge, so its own energies may be those of another charge.", "As the potential relaxes it in this supercell, without DFT, the interstitial can rest in several forms. Form A is a pair of La atoms 3.17 Å apart, in place of one on a site of La. Form B, which is 0.50 eV higher, is at (0.25, 0.25, 0.25), with 6 O at 2.32 Å and 6 Y at 3.06 Å.", "The barrier isn't corrected for the strain between the defect and its periodic copies, which is often worth 0.1 eV. The potential's correction, from a cell of 320 atoms (18.7 Å), wasn't applied, since its energies, on structures that it relaxed and DFT didn't, shift there against each other by up to 0.21 eV, which is more than strain would explain, so the cell's size may matter more than usual. By a sum over point charges, the charge's interaction with its copies makes the barrier too low by about 0.9 eV divided by the static permittivity, which wasn't calculated.", "For comparison, r²SCAN by the DFT code puts the limiting saddle 1.04 eV above the same form of the interstitial, in the same supercell, where HSE06 has 0.98.", "On the interstitial and the saddle as r²SCAN had relaxed them, HSE06 found forces of 0.05 and 0.05 eV/Å (rms), so small that the gain from relaxing was only estimated.", "The potential's own barrier has no value, since the interstitial's forms shift against each other by 0.21 eV between supercells of 80 and 320 atoms. Taken as they stand, its energies give 0.87 eV in this supercell.", "The search follows a limited number of forms and hops, and can miss a lower path. Of 6 candidate hops, 3 were followed to a saddle, and 1 of those proved to be several hops in a row."]}, "run_times": {"this_property": ["HSE06 single point, 3 runs: from 22 s (40 atoms, 2×2×2 k-mesh) to 70 s (81 atoms, 1 k-point, charged cell) on 16 vCPUs (AMD EPYC), summing to 2.5 min.", "r²SCAN single point, 5 runs: from 14 s (40 atoms, 2×2×2 k-mesh) to 34 s (81 atoms, 1 k-point, charged cell) on 4 vCPUs (AMD EPYC), summing to 2.4 min.", "The learned potential PET-MAD, relaxations and nudged elastic bands for an interstitial's hops (81 atoms, at least 3 paths, minima and saddles relaxed again with 321 atoms): 30 min on 16 vCPUs (Intel Xeon).", "The learned potential PET-MAD, finite-difference Hessian to precondition DFT's steps, 2 runs (81 atoms): 1.9 min each on 4 vCPUs (AMD EPYC).", "Together these used 9.2 vCPU-hours."]}}